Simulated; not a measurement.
{"material": "Zr₃Ir on AlN(000-1)", "family": "contacts to nitride semiconductors", "design": {"semiconductor": "AlN", "face": "(000-1)", "contact": "Zr3Ir"}, "name": "Zr₃Ir on AlN(000-1)", "semiconductor": "AlN", "semiconductor_face": "(000-1)", "contact": "Zr3Ir", "contact_structure": "relaxed from COD 2020030", "contact_space_group": "I-42m", "spin": "none, so any magnetic order is left out", "terminating_element": null, "segregated_element": null, "method": "Periodic cells of alternating semiconductor and contact, each with two interfaces and its own orientation of the contact, which takes the strain. The learned potential PET-MAD chose each cell's endings and arrangement. Our DFT code then relaxed all but the semiconductor's middle in r²SCAN (PAW, 480 eV). A barrier joins r²SCAN's Fermi level to the bulk's HSE06 band edges through the electrostatic potential in that middle, with spin–orbit coupling in the valence edge. It is the named face's, and the interface energy is the mean of that face's and the opposite one's. The interface energy is against the bulk semiconductor and the strained contact, whose strain energy is the learned potential's, at the chemical potentials given, which are in the middle of any range that is left free, and against the pure element for any added atoms. That with no reservoir has each cell at the potentials that favour it least, of those that the two crystals allow. A relaxation has settled once its forces are under 0.12 eV/Å and the next step promises under 0.03 eV, or once they are under 0.35 eV/Å and two steps have gained under 0.03 eV.", "check_against_measurements": {"summary": "This method failed its comparison with measurements on such contacts. Against published electron barriers of 13 contacts on GaN and AlN, it was 1.16 eV off (root mean square), though studies of n-type and p-type layers differ by more than that among themselves. Within one study, the difference between two contacts was 1.00 eV off, which is worse than the 0.42 eV of predicting none. AlGaN₂, BN, most compounds and interface energies are unchecked. That comparison came before the search was made to favour stoichiometric faces, and a rerun of most of its cases was still worse than predicting none. The calculated gaps of GaN and AlN are 3.15 and 5.61 eV, against a measured 3.43 (Liu et al., MRS Proceedings) and 6.02 (Physical Review B 82, 075208, 2010). So these values are this method's, and aren't known to be a real contact's.", "properties": {}}, "notes": ["with one cell, the barrier is that of the arrangement found, and another search could give a different one", "on this polar face the barrier is rough, as the potential's slope in the semiconductor's middle is followed in a straight line to the face", "every interface is clean and at 0 K; the search lets the outer 3 to 4 Å of each crystal mix, which for a reactive metal can take up most or all of the contact, as that may be only 11 Å thick", "the search is short and can miss the lowest arrangement, and the barriers have no image lowering or band bending", "the k-mesh is shifted to leave out the zone's centre, so states at a band's very edge aren't sampled; a negative barrier means that the Fermi level lies in the band, and its size is rough", "VASP supplied the band edges' small steps from the k-mesh to the true extrema, and the spin–orbit shift", "in choosing the cells, any more or less N than a stoichiometric face has was priced at whichever end of the semiconductor's range of chemical potentials favours it least", "the search could add or remove outer atoms, so the element that meets the contact needn't be the one that usually ends this face"], "electron_barrier_eV": 1.36, "hole_barrier_eV": 4.25, "hse06_band_gap_eV": 5.61, "interface_energy_J_per_m2": 1.05, "interface_energy_with_no_reservoir_J_per_m2": 1.35, "values_are": "means over the cells", "cells_without_a_result": 0, "barrier_standard_error_eV": 0.27, "barrier_standard_error_is": "from the 0.27 eV by which such a contact's cells usually scatter", "chemical_potentials_against_the_elements_eV": {"Al": -1.63, "N": -1.63, "Zr": -0.39, "Ir": -1.16}, "cells": [{"contact_face": "(110)", "contact_strains_percent": [2.0, -6.0], "area_angstrom2": 41.8, "formula": "Al45Ir9N45Zr23", "electron_barrier_eV": 1.36, "hole_barrier_eV": 4.25, "interface_energy_J_per_m2": 1.05, "rough_electron_barrier_at_the_opposite_face_eV": 2.94, "k_mesh": [6, 4, 1], "largest_force_eV_per_angstrom": 0.071, "relaxation_settled": true, "thickest_mixed_layer_angstrom": 0.0, "contact_atoms": 32, "contact_atoms_over_3.6_angstrom_from_the_semiconductors": 21, "structure_from_the_learned_potential": {"lattice_angstrom": [[4.659, 2.69, 0.0], [-6.212, 5.38, 0.0], [1.906, -2.498, 37.976]], "species": ["Zr", "Zr", "Zr", "Zr", "Ir", "Ir", "Ir", "Al", "Al", "Al", "Al", "Al", "N", "N", "N", "N", "N", "Al", "Al", "Al", "Al", "Al", "N", "N", "N", "N", "N", "Al", "Al", "Al", "Al", "Al", "N", "N", "N", "N", "N", "Al", "Al", "Al", "Al", "Al", "N", "N", "N", "N", "N", "Al", "Al", "Al", "Al", "Al", "N", "N", "N", "N", "N", "Al", "Al", "Al", "Al", "Al", "N", "N", "N", "N", "N", "Al", "Al", "Al", "Al", "Al", "N", "N", "N", "N", "N", "Al", "Al", "Al", "Al", "Al", "N", "N", "N", "N", "N", "Al", "Al", "Al", "Al", "Al", "N", "N", "N", "N", "N", "Zr", "Zr", "Zr", "Zr", "Zr", "Ir", "Ir", "Zr", "Zr", "Zr", "Zr", "Zr", "Zr", "Ir", "Ir", "Zr", "Zr", "Zr", "Zr", "Zr", "Zr", "Ir", "Ir", "Zr", "Zr"], "cartesian_positions_angstrom": [[-2.046, 4.193, -15.053], [0.277, 5.533, -13.476], [-4.519, 5.977, -12.954], [2.92, 3.849, -12.956], [0.324, 2.98, -12.617], [-1.91, 6.852, -12.62], [-2.2, 4.107, -12.452], [1.503, 2.684, -10.321], [-1.582, 8.026, -10.322], [-1.533, 2.756, -10.28], [-3.036, 5.36, -10.277], [-0.007, 5.374, -10.231], [3.084, 3.606, -9.763], [-4.652, 6.246, -9.763], [-3.118, 3.578, -9.625], [0.008, 3.599, -9.604], [-1.537, 6.275, -9.605], [3.1, 3.594, -7.791], [-4.656, 6.268, -7.79], [-3.109, 3.584, -7.718], [0.002, 3.588, -7.709], [-1.55, 6.277, -7.709], [-0.004, 0.017, -7.201], [1.567, 2.677, -7.201], [-3.115, 5.383, -7.175], [-1.555, 2.68, -7.174], [0.0, 5.379, -7.146], [-3.111, 5.382, -5.262], [-1.553, 2.683, -5.261], [0.001, 5.38, -5.246], [-0.0, 0.009, -5.275], [1.561, 2.684, -5.275], [1.55, 0.896, -4.686], [-3.102, 3.588, -4.683], [-1.556, 6.282, -4.69], [3.105, 3.582, -4.686], [0.004, 3.58, -4.69], [1.553, 0.897, -2.781], [-3.106, 3.586, -2.781], [-1.553, 6.276, -2.781], [3.106, 3.586, -2.781], [0.0, 3.586, -2.781], [-3.106, 5.38, -2.193], [-1.553, 2.69, -2.193], [0.0, 5.38, -2.193], [0.0, 0.0, -2.193], [1.553, 2.69, -2.193], [-3.106, 5.38, -0.294], [-1.553, 2.69, -0.294], [0.0, 5.38, -0.294], [0.0, 0.0, -0.294], [1.553, 2.69, -0.294], [1.553, 0.897, 0.294], [-3.106, 3.586, 0.294], [-1.553, 6.276, 0.294], [3.106, 3.586, 0.294], [0.0, 3.586, 0.294], [1.553, 0.897, 2.193], [-3.106, 3.586, 2.193], [-1.553, 6.276, 2.193], [3.106, 3.586, 2.193], [0.0, 3.586, 2.193], [-3.106, 5.38, 2.781], [-1.553, 2.69, 2.781], [0.0, 5.38, 2.781], [0.0, 0.0, 2.781], [1.553, 2.69, 2.781], [-3.105, 5.38, 4.665], [-1.551, 2.687, 4.664], [0.001, 5.38, 4.665], [-0.001, 0.003, 4.664], [1.554, 2.69, 4.667], [1.552, 0.895, 5.29], [-3.102, 3.584, 5.285], [-1.553, 6.281, 5.285], [3.104, 3.585, 5.298], [-0.001, 3.585, 5.29], [-1.552, 6.29, 7.154], [-3.094, 3.582, 7.154], [-0.004, 3.583, 7.161], [1.547, 0.896, 7.161], [3.1, 3.584, 7.174], [0.002, 5.388, 7.774], [-3.098, 5.377, 7.774], [1.542, 2.684, 7.804], [-0.003, 0.006, 7.818], [-1.55, 2.684, 7.818], [0.007, 5.392, 9.618], [-3.092, 5.38, 9.618], [1.503, 2.662, 9.67], [-1.512, 2.663, 9.693], [-0.004, 0.049, 9.694], [-3.089, 3.579, 10.34], [-1.55, 6.295, 10.341], [-0.006, 3.632, 10.338], [-4.624, 6.25, 10.338], [3.059, 3.56, 10.371], [-4.607, 4.422, 12.072], [-1.577, 4.554, 12.074], [1.522, 4.449, 12.086], [3.066, 1.774, 12.086], [-0.133, 1.708, 13.202], [-0.025, 4.332, 14.304], [-4.01, 5.866, 14.305], [-1.398, 6.757, 14.793], [-2.605, 3.462, 14.795], [2.246, 3.081, 15.122], [-0.069, 1.741, 16.465], [-3.671, 5.413, 17.072], [-0.244, 4.855, 17.072], [-2.306, 3.058, 17.52], [-1.599, 7.219, 17.52], [2.238, 3.075, 18.322], [-0.667, 3.072, 19.81], [0.784, 0.554, 19.811], [-2.257, 5.772, 19.856], [0.775, 5.9, 19.862], [2.218, 3.058, 21.266], [-2.362, 3.112, 22.19], [-1.576, 7.132, 22.192], [-3.671, 5.442, 22.714], [-0.214, 4.832, 22.715]]}, "structure_relaxed_in_r2scan": {"lattice_angstrom": [[4.659, 2.69, 0.0], [-6.212, 5.38, 0.0], [1.914, -2.445, 38.02]], "species": ["Zr", "Zr", "Zr", "Zr", "Ir", "Ir", "Ir", "Al", "Al", "Al", "Al", "Al", "N", "N", "N", "N", "N", "Al", "Al", "Al", "Al", "Al", "N", "N", "N", "N", "N", "Al", "Al", "Al", "Al", "Al", "N", "N", "N", "N", "N", "Al", "Al", "Al", "Al", "Al", "N", "N", "N", "N", "N", "Al", "Al", "Al", "Al", "Al", "N", "N", "N", "N", "N", "Al", "Al", "Al", "Al", "Al", "N", "N", "N", "N", "N", "Al", "Al", "Al", "Al", "Al", "N", "N", "N", "N", "N", "Al", "Al", "Al", "Al", "Al", "N", "N", "N", "N", "N", "Al", "Al", "Al", "Al", "Al", "N", "N", "N", "N", "N", "Zr", "Zr", "Zr", "Zr", "Zr", "Ir", "Ir", "Zr", "Zr", "Zr", "Zr", "Zr", "Zr", "Ir", "Ir", "Zr", "Zr", "Zr", "Zr", "Zr", "Zr", "Ir", "Ir", "Zr", "Zr"], "cartesian_positions_angstrom": [[-2.039, 4.176, -15.051], [0.285, 5.527, -13.515], [-4.473, 5.963, -13.014], [2.93, 3.882, -13.022], [0.385, 2.959, -12.662], [-1.874, 6.907, -12.645], [-2.114, 4.147, -12.488], [1.51, 2.687, -10.337], [-1.579, 8.029, -10.331], [-1.551, 2.758, -10.289], [-3.044, 5.349, -10.289], [-0.01, 5.378, -10.276], [3.09, 3.606, -9.753], [-4.652, 6.252, -9.753], [-3.128, 3.575, -9.617], [-0.0, 3.6, -9.615], [-1.542, 6.267, -9.606], [3.101, 3.594, -7.813], [-4.656, 6.269, -7.813], [-3.113, 3.583, -7.738], [0.0, 3.589, -7.74], [-1.551, 6.275, -7.735], [-0.003, 0.016, -7.191], [1.565, 2.68, -7.192], [-3.116, 5.383, -7.164], [-1.555, 2.681, -7.165], [-0.002, 5.377, -7.136], [-3.112, 5.383, -5.271], [-1.553, 2.683, -5.272], [-0.001, 5.379, -5.256], [-0.002, 0.009, -5.286], [1.559, 2.685, -5.286], [1.549, 0.898, -4.676], [-3.102, 3.588, -4.672], [-1.557, 6.282, -4.678], [3.104, 3.583, -4.676], [0.003, 3.58, -4.677], [1.553, 0.897, -2.781], [-3.106, 3.586, -2.781], [-1.553, 6.276, -2.781], [3.106, 3.586, -2.781], [0.0, 3.586, -2.781], [-3.106, 5.38, -2.193], [-1.553, 2.69, -2.193], [0.0, 5.38, -2.193], [0.0, 0.0, -2.193], [1.553, 2.69, -2.193], [-3.106, 5.38, -0.294], [-1.553, 2.69, -0.294], [0.0, 5.38, -0.294], [0.0, 0.0, -0.294], [1.553, 2.69, -0.294], [1.553, 0.897, 0.294], [-3.106, 3.586, 0.294], [-1.553, 6.276, 0.294], [3.106, 3.586, 0.294], [0.0, 3.586, 0.294], [1.553, 0.897, 2.193], [-3.106, 3.586, 2.193], [-1.553, 6.276, 2.193], [3.106, 3.586, 2.193], [0.0, 3.586, 2.193], [-3.106, 5.38, 2.781], [-1.553, 2.69, 2.781], [0.0, 5.38, 2.781], [0.0, 0.0, 2.781], [1.553, 2.69, 2.781], [-3.106, 5.379, 4.676], [-1.552, 2.686, 4.674], [-0.0, 5.378, 4.676], [-0.002, 0.002, 4.674], [1.551, 2.688, 4.68], [1.551, 0.892, 5.278], [-3.102, 3.583, 5.27], [-1.553, 6.279, 5.27], [3.104, 3.584, 5.283], [-0.004, 3.585, 5.278], [-1.551, 6.288, 7.16], [-3.093, 3.58, 7.159], [-0.008, 3.582, 7.175], [1.548, 0.89, 7.175], [3.097, 3.579, 7.185], [0.003, 5.393, 7.748], [-3.092, 5.372, 7.749], [1.538, 2.679, 7.764], [-0.006, -0.0, 7.786], [-1.555, 2.682, 7.786], [0.008, 5.392, 9.621], [-3.088, 5.377, 9.622], [1.498, 2.656, 9.661], [-1.517, 2.651, 9.694], [-0.012, 0.048, 9.694], [-3.086, 3.58, 10.313], [-1.545, 6.294, 10.311], [-0.01, 3.631, 10.261], [-4.621, 6.243, 10.262], [3.045, 3.549, 10.294], [-4.586, 4.412, 12.054], [-1.573, 4.578, 12.053], [1.498, 4.438, 12.076], [3.042, 1.76, 12.072], [-0.061, 1.76, 13.381], [0.048, 4.415, 14.332], [-3.917, 5.904, 14.332], [-1.362, 6.796, 14.775], [-2.557, 3.494, 14.773], [2.325, 3.135, 15.246], [-0.02, 1.783, 16.517], [-3.661, 5.45, 17.079], [-0.201, 4.862, 17.079], [-2.286, 3.085, 17.548], [-1.573, 7.224, 17.552], [2.291, 3.108, 18.375], [-0.698, 3.061, 19.847], [0.784, 0.567, 19.845], [-2.274, 5.706, 19.874], [0.701, 5.934, 19.882], [2.197, 3.082, 21.323], [-2.372, 3.094, 22.188], [-1.616, 7.162, 22.178], [-3.714, 5.45, 22.714], [-0.243, 4.84, 22.728]]}}], "notes_on_the_results": {"notes": ["the search could add or remove atoms at the chemical potentials given, as if from a reservoir, and the interface energy includes what that gained; had the two crystals been their only source, with pure elements left over, the same cells would give 1.35 J/m², or less if those elements reacted in turn"]}, "run_times": ["structure search with the learned potential PET-MAD, 2 runs (122 to 183 atoms): 926 to 2,172 s each on 16 vCPUs (AMD EPYC).", "r²SCAN relaxation in our DFT code (122 atoms): 138 s on 16 vCPUs (AMD EPYC).", "r²SCAN single point in our DFT code (122 atoms): 340 s on 16 vCPUs (AMD EPYC)."]}